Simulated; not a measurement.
{"formula": "BaSrPtAu", "space_group": "P3m1", "property": "relaxed structure and formation energy", "method": {"name": "r²SCAN", "program": "our DFT code", "known_error": "On alloys and other crystals with few anions or none in our tests, it missed measured formation enthalpies by 0.05 eV per atom and volumes by 1.5% on average. Its competing phases and elements may have used any of our builds. Put on one zero, their energies agreed within 0.13 meV per atom in nine of ten, but about one magnetic run in fifty ended in another state."}, "notes": ["A learned potential took the relaxation's first steps, and DFT finished it. No distortion of lower symmetry was looked for, except any that an order of spins or orbitals brings, so the crystal may be unstable against one.", "The values with spin–orbit coupling rest on a further run, with no atom moved. All the others leave it out. In our tests on six compounds, our DFT code and VASP differed by 0.01 eV per atom on average in the coupling's effect on the formation energy.", "The hull is built from a list of measured and predicted phases of these elements, in the same method. Most of those were relaxed by a learned potential and then loosely by DFT, which in a few left the potential's cell as it was.", "In our tests the cohesive energies of 22 transition metals missed by 0.4 eV per atom on average, and a compound carries its elements' errors in proportion.", "The states at the Fermi level are averaged over about 0.1 eV.", "The formation energy is relative to bcc Ba, fcc Sr (ferromagnetic in r²SCAN, unlike the real metal; the moments lower that metal by about 8 meV per Sr atom), fcc Pt and fcc Au.", "Our list of phases has no other structure of this formula, so none was compared."], "values": {"formation_energy_eV_per_atom": -0.815, "energy_above_hull_meV_per_atom": 43, "cohesive_energy_eV_per_atom": 4.05, "band_gap_eV": 0.0, "states_at_fermi_level_per_eV_per_atom": 0.41, "unenhanced_sommerfeld_coefficient_mJ_per_K2_per_mol_of_atoms": 0.96, "density_g_per_cm3": 8.32, "volume_Å3_per_atom": 30.79, "magnetic_order": "none", "formation_energy_with_spin_orbit_eV_per_atom": -0.793, "band_gap_with_spin_orbit_eV": 0.0, "states_at_fermi_level_with_spin_orbit_per_eV_per_atom": 0.44, "dimensions_of_bonding": 3, "is_polar": true, "nearest_neighbours_Å": {"Pt–Au": 2.72, "Sr–Pt": 3.19, "Ba–Pt": 3.21}, "neighbours": {"Ba": "3 Pt at 3.21 Å, 3 Au at 3.29 Å and 6 Sr (3 at 3.90 and 3 at 4.16 Å)", "Sr": "3 Pt at 3.19 Å, 3 Au at 3.27 Å and 6 Ba (3 at 3.90 and 3 at 4.16 Å)", "Pt": "2 Au at 2.72 and 2.80 Å (180° apart), 3 Sr at 3.19 Å and 3 Ba at 3.21 Å", "Au": "2 Pt at 2.72 and 2.80 Å (180° apart), 3 Sr at 3.27 Å and 3 Ba at 3.29 Å"}, "lowest_mixture_of_other_formulas": [{"formula": "SrAu", "space_group": "P2_1/m", "share_of_atoms": 0.5, "formation_energy_eV_per_atom": -0.822, "structure_is_from": "the Materials Project"}, {"formula": "BaPt", "space_group": "P6_3/mmc", "share_of_atoms": 0.5, "formation_energy_eV_per_atom": -0.893, "structure_is_from": "the Materials Project"}], "energy_above_that_mixture_meV_per_atom": 43}, "structure": {"cell": {"a": 5.077, "c": 5.518}, "sites": [["Ba", "1a", 0, 0, 0], ["Sr", "1b", "1/3", "2/3", 0.4659], ["Pt", "1c", "2/3", "1/3", 0.2359], ["Au", "1c", "2/3", "1/3", 0.728]], "relaxed_in": "r²SCAN", "before_relaxation": {"source": "a calculated one from the Alexandria database", "space_group": "P3m1", "cell": {"a": 5.105, "c": 5.614}, "sites": [["Ba", "1a", 0, 0, 0], ["Sr", "1b", "1/3", "2/3", 0.466], ["Pt", "1c", "2/3", "1/3", 0.2391], ["Au", "1c", "2/3", "1/3", 0.7294]]}}, "notes_on_the_results": {"notes": ["No lower state came from starting with parallel spins."]}, "run_times": {"relaxation_and_ground_state": ["The learned potential PET-MAD, first guess at the structure, which DFT may not use (4 atoms): 9 s on 4 vCPUs (AMD EPYC).", "Our DFT code, r²SCAN single point, 4 runs (4 atoms): from 9 s (336 k-points, light settings) to 14 s (336 k-points, spin-polarised, light settings) on 4 vCPUs (AMD EPYC), summing to 46 s.", "Our DFT code, r²SCAN relaxation (4 atoms, 448 k-points, 4 steps): 18 s on 4 vCPUs (AMD EPYC).", "Our DFT code, r²SCAN relaxation (4 atoms, 1,764 k-points, 6 steps): 23 s on 16 vCPUs (AMD EPYC).", "Our DFT code, r²SCAN single point with band energies (4 atoms, 448 k-points, bands at 195 k-points): 27 s on 4 vCPUs (AMD EPYC).", "Our DFT code, r²SCAN single point with density of states (4 atoms, 1,152 k-points): 31 s on 4 vCPUs (AMD EPYC).", "Our DFT code, r²SCAN+SOC single point with density of states (4 atoms, 1,152 k-points): 20 s on 16 vCPUs (AMD EPYC).", "Together these used 20 vCPU-minutes."]}}